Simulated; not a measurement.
{"formula": "Ba4BiAsO", "space_group": "Cmcm", "property": "lattice thermal conductivity", "of": {"temperature_K": 300}, "method": {"name": "harmonic phonons by finite displacements in r²SCAN+rVV10", "program": "Our DFT code for the forces and phonopy 4.13 for the interpolation, with our own scripts for the force constants and sums", "known_error": "In our tests of r²SCAN, 11 of 136 crystals with a measured structure had an imaginary mode, and in 7 crystals whose lowest mode was at 20i to 73i cm⁻¹, VASP's lay within 9 cm⁻¹ of it."}, "notes": ["The vibrations are calculated without spin–orbit coupling, which can shift them with such heavy atoms.", "The remaining notes are on the crystal's structure and ground state.", "The ground state's two gaps alone don't show whether spin–orbit coupling has inverted the bands.", "Without spin–orbit coupling, the gap in r²SCAN+rVV10 of a compound of Pb, Bi or Po can be far wider than the real one, as it is in PbTe and Bi₂Te₃.", "With spin–orbit coupling a gap in r²SCAN+rVV10 is usually too narrow, unless the bands are inverted, so it needn't be nearer the real one than the gap without."], "caution": "Some of these results are doubtful; see the notes after them.", "values": {"conductivity_W_per_m_K": null}, "structure": {"cell": {"a": 7.333, "b": 18.042, "c": 7.379}, "sites": [["Ba", "4c", 0, 0.0649, 0.25], ["Ba", "4c", 0, 0.4143, 0.25], ["Ba", "8d", 0.25, 0.25, 0], ["Bi", "4c", 0, 0.6089, 0.25], ["As", "4c", 0, 0.8825, 0.25], ["O", "4c", 0, 0.2635, 0.25]], "relaxed_in": "r²SCAN+rVV10", "starting_structure": "a calculated one from the Alexandria database"}, "ground_state": {"method": "r²SCAN+rVV10", "program": "our DFT code", "energy_above_hull_meV_per_atom": 19, "magnetic_order": "none"}, "notes_on_the_results": {"notes": ["No conductivity was calculated, since the Boltzmann equation needs every phonon to be real.", "There are imaginary modes at 2 of the 6 wavevectors that were calculated. The lowest calculated mode is 24i cm⁻¹ at Γ. It has 87% of its kinetic energy on Ba and 12% on As, and moves the atoms mostly along c. Ba moves furthest. So the crystal would probably distort at 0 K, unless zero-point motion prevents it. Heat can make such a structure stable, which harmonic phonons can't show.", "The remaining notes are on the crystal's structure and ground state.", "The crystal lies 19 meV per atom above another structure of this formula, one from OQMD in space group I4mm."]}, "run_times": {"this_property": ["Our DFT code, r²SCAN+rVV10 single point, 63 runs: from 19 s (14 atoms, 128 k-points) to 3.6 min (28 atoms, 64 k-points) on 16 vCPUs, summing to 1.8 h.", "Our DFT code, r²SCAN DFPT permittivity and Born charges with their ground state (14 atoms, 75 k-points, 6×6×6 k-mesh for the density and further k-points of its own for the field's response): 2.0 min on 16 vCPUs (Intel Xeon).", "phonopy, phonon spectrum and thermal properties from given force constants (14 atoms): 3 s on 4 vCPUs (AMD EPYC).", "phonopy, phonon density of states from given force constants (14 atoms): 2 s on 4 vCPUs (AMD EPYC).", "Together these used 29 vCPU-hours."]}}